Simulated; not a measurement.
{"material": "amorphous SiO₂/largely crystalline HfO₂ with an oxide layer of 75% Ga and 25% Sm", "family": "dipole layers between amorphous silica and largely crystalline hafnia", "design": {"dopant": "Ga", "codopant": "Sm", "share": 25}, "added_cations_1e14_per_cm2": {"Ga": 5.44, "Sm": 1.81}, "method": "Learned potentials made this structure. NEP89 quenched the two films, and PET-MAD relaxed them, and then, with every mass set to 25 u, melted the middle of the stack at 5000 K, held it at 3200 K for 4.5 ps, cooled it to 1400 K in 9 ps and then to 100 K, and relaxed it. r²SCAN in our DFT code at 500 eV (PAW, Γ point, dipole correction) then relaxed it for up to 12 steps, towards 0.12 eV/Å. Atoms tagged 0 stayed where the potentials put them, and those tagged 2 moved as one body. The undoped stacks' and crystalline oxides' values were calculated beforehand in our DFT code, with the same PAW files. A threshold shift is the vacuum step of a blank, which is the same stack with a layer of HfO₂, less this stack's. The learned potential is poor for open 4f shells, so it melted Y in place of Sm, and only the DFT relaxation tells the two apart. There Sm is trivalent, with its 4f electrons held in the core, so their levels are left out of the gap.", "check_against_measurements": "This method missed its check: for six elements, differences between mean shifts were 0.32 V off, where 0.25 was allowed and predicting no change gives 0.44. That supports a large change's direction, and not its size. The other quantities are unchecked. No measured shift was compared for Ga. No measured shift was compared for Sm.", "limits": "There is no silicon channel, gate metal or fixed charge, and the layer was put at the interface by hand. The potentials have no explicit long-range electrostatics. PET-MAD's energies favour large dipoles more than r²SCAN's do, so it probably exaggerates differences between layers. The slab's free faces can set its gap. The melt's height is fixed by an assumed volume for each oxide, which the added thickness mostly repeats.", "note": "This is one small glass. Its step scatters from glass to glass by 0.6 to 1.2 V, depending on the layer, so only the mean of many is a prediction. A state's shares are as our DFT code divides it among the atoms, and another division would give other shares.", "caution": "Some of these results are doubtful; see the notes after them.", "zero_of_the_shifts": "The blank only adds HfO₂ to HfO₂, which should shift nothing, yet its vacuum step lies 0.26 ± 0.05 V from that of the stack with no layer, for an unknown cause. So the zero of these shifts is unsure by about that much, and those from the blank were mostly more negative than the measured ones. This layer's mean shift is negative from the blank and positive from the stack with no layer, so the calculation doesn't show which way it moves a threshold.", "threshold_shift_of_all_cells_V": {"mean": -0.118, "standard_error": 0.086, "cells": 127, "mean_from_the_stack_with_no_layer": 0.145}, "r2SCAN": {"vacuum_step_hafnia_less_silica_eV": -1.728, "slab_gap_eV": 4.002, "highest_filled_state_shares": {"O": 0.95, "Si": 0.02, "Hf": 0.0, "Ga": 0.02, "Sm": 0.01}, "lowest_empty_state_shares": {"O": 0.55, "Si": 0.01, "Hf": 0.15, "Ga": 0.27, "Sm": 0.01}, "threshold_shift_V": -0.097, "largest_force_left_eV_per_angstrom": 5.189, "dopants": {"Ga": {"effective_coordination_number": 3.83, "oxygen_bond_angstrom": 1.84, "share_of_its_oxygens_on_Si": 0.21, "share_of_its_oxygens_on_Hf": 0.68}, "Sm": {"effective_coordination_number": 4.81, "oxygen_bond_angstrom": 2.292, "share_of_its_oxygens_on_Si": 0.6, "share_of_its_oxygens_on_Hf": 0.3}}, "Si_O_Si_bridges": 44, "oxygens_on_one_Si": 8, "O_O_bonds": 0}, "structure_from_the_learned_potentials": {"cell_angstrom": [10.5, 10.5, 28.0], "elements": "O Si O O O O O O Si Si O O O Si O O O Si O O Si O O O Si Si O Si Si Si Si O O O O O O Si Si O Si O Si O O O O O Si Si O O O Si O O O Si O O Si O Si O O Si Si O O O O O Hf O O O Hf O O O O O O O O O Hf O Hf O O O O O O O Hf O O O O O Hf O Hf O O O Hf O Hf Hf Hf O O O Hf O Hf Hf O O O Hf Hf O Hf O Hf O O Hf O O O Hf O Hf Hf Hf O Hf O O O O O Ga O Ga Sm Ga O O O Ga O Ga Ga O O O O Sm", "tags": "11000011000111110101000110110001100010001001010111000100100101010110100021211122221122221212212211122111121222221212111121122122212211111212211111111111111111111111", "positions_angstrom": [[0.745, 4.491, 11.447], [0.839, 1.09, 9.131], [7.84, 9.416, 5.508], [8.157, 5.403, 7.297], [1.144, 0.239, 5.755], [3.814, 4.537, 5.495], [6.782, 9.056, 10.358], [6.667, 0.924, 9.581], [5.002, 1.686, 6.03], [2.759, 5.348, 6.458], [5.724, 2.92, 5.284], [3.075, 8.915, 11.519], [4.401, 9.866, 9.441], [3.282, 10.188, 10.535], [6.216, 4.748, 11.868], [6.102, 7.304, 12.093], [7.448, 3.324, 8.806], [9.725, 5.036, 11.291], [1.737, 1.59, 7.877], [2.54, 7.752, 13.893], [8.158, 5.497, 5.67], [0.932, 2.723, 5.557], [3.029, 6.828, 5.876], [9.248, 4.926, 9.716], [9.856, 8.204, 11.617], [9.995, 9.21, 8.56], [9.791, 8.723, 10.088], [1.335, 3.0, 11.489], [6.322, 9.556, 6.074], [4.019, 7.942, 6.492], [8.679, 4.283, 8.348], [5.247, 5.905, 9.844], [9.916, 6.627, 11.579], [1.177, 5.092, 6.357], [6.14, 9.698, 7.692], [0.122, 8.522, 5.512], [3.869, 4.115, 17.231], [4.744, 5.787, 8.354], [5.435, 4.437, 5.739], [9.903, 0.354, 8.61], [5.329, 5.978, 11.472], [5.652, 0.36, 5.414], [0.051, 3.935, 6.135], [2.95, 3.224, 11.392], [9.838, 3.474, 7.529], [5.085, 2.901, 9.987], [8.956, 8.503, 7.548], [1.834, 0.059, 9.937], [2.173, 8.982, 12.862], [6.187, 2.331, 8.943], [4.578, 7.365, 7.929], [5.369, 8.294, 5.66], [9.338, 4.465, 5.181], [6.774, 8.763, 11.963], [8.583, 6.984, 5.27], [2.973, 9.179, 6.401], [0.624, 2.284, 10.181], [1.333, 9.26, 6.358], [5.412, 1.902, 7.576], [3.94, 0.877, 11.44], [9.041, 8.372, 5.926], [6.116, 9.824, 12.964], [1.845, 1.586, 6.257], [8.413, 8.525, 12.485], [5.596, 4.886, 7.301], [4.376, 2.476, 11.376], [6.013, 9.977, 9.266], [3.397, 1.702, 5.848], [0.597, 8.926, 12.406], [3.217, 5.222, 8.041], [0.969, 8.95, 7.915], [6.674, 5.241, 5.04], [6.28, 7.588, 22.533], [9.002, 7.558, 17.018], [10.236, 5.849, 22.907], [1.065, 5.942, 19.08], [7.652, 9.316, 17.523], [6.357, 5.803, 18.969], [2.178, 9.346, 22.954], [4.983, 9.337, 22.903], [2.497, 4.09, 21.13], [10.277, 4.101, 20.944], [3.882, 9.341, 19.39], [6.362, 4.237, 16.981], [2.179, 5.84, 22.948], [7.752, 0.591, 21.142], [6.278, 0.589, 22.53], [7.424, 9.342, 22.96], [10.244, 4.141, 18.766], [10.283, 0.592, 20.947], [5.701, 2.351, 15.445], [10.229, 2.353, 22.898], [2.502, 0.59, 21.139], [3.606, 7.67, 17.485], [5.033, 7.582, 20.945], [7.755, 7.595, 21.149], [2.686, 2.292, 17.291], [5.114, 5.154, 14.431], [5.265, 2.492, 12.74], [5.026, 4.087, 20.937], [2.172, 2.345, 22.949], [8.14, 9.476, 15.404], [5.168, 0.564, 18.774], [9.034, 9.233, 19.174], [8.502, 7.611, 14.732], [10.285, 7.606, 20.954], [1.023, 9.321, 18.586], [7.749, 4.096, 21.137], [3.617, 5.84, 21.42], [7.42, 2.342, 22.948], [8.867, 5.845, 21.433], [1.029, 4.094, 22.527], [2.48, 5.776, 17.637], [5.032, 0.584, 20.942], [6.382, 0.41, 17.087], [4.982, 5.833, 22.899], [5.193, 7.576, 18.812], [9.381, 2.363, 19.376], [10.391, 7.556, 18.628], [7.714, 5.814, 17.368], [4.978, 2.34, 22.896], [8.225, 2.074, 15.019], [2.868, 2.106, 15.281], [1.035, 7.595, 22.537], [1.029, 0.594, 22.532], [3.834, 5.765, 19.249], [3.618, 9.341, 21.426], [7.425, 5.838, 22.958], [8.862, 2.346, 21.424], [6.488, 7.625, 17.2], [10.234, 9.353, 22.918], [3.613, 2.341, 21.419], [3.824, 2.354, 19.178], [0.975, 2.158, 12.802], [6.358, 2.338, 18.773], [7.341, 2.313, 16.845], [1.369, 3.974, 17.557], [6.275, 4.09, 22.525], [10.198, 0.538, 18.847], [8.871, 9.346, 21.438], [2.503, 7.593, 21.142], [5.252, 4.069, 18.857], [1.15, 1.476, 18.075], [9.05, 5.897, 19.125], [3.821, 6.024, 12.079], [8.88, 0.68, 17.297], [10.266, 7.157, 14.346], [2.727, 9.29, 17.936], [8.819, 3.999, 17.346], [4.91, 3.97, 15.72], [7.104, 3.982, 13.546], [1.323, 7.041, 15.151], [1.131, 7.238, 16.951], [6.32, 9.342, 19.076], [3.6, 0.358, 17.366], [3.59, 6.005, 13.844], [0.394, 0.273, 15.148], [1.572, 1.27, 14.233], [9.173, 0.556, 15.328], [2.677, 10.325, 13.658], [7.726, 5.894, 15.236], [2.519, 5.642, 15.34], [8.819, 4.339, 12.393], [4.832, 0.775, 13.971]]}, "structure_after_r2SCAN": {"cell_angstrom": [10.5, 10.5, 28.0], "elements": "O Si O O O O O O Si Si O O O Si O O O Si O O Si O O O Si Si O Si Si Si Si O O O O O O Si Si O Si O Si O O O O O Si Si O O O Si O O O Si O O Si O Si O O Si Si O O O O O Hf O O O Hf O O O O O O O O O Hf O Hf O O O O O O O Hf O O O O O Hf O Hf O O O Hf O Hf Hf Hf O O O Hf O Hf Hf O O O Hf Hf O Hf O Hf O O Hf O O O Hf O Hf Hf Hf O Hf O O O O O Ga O Ga Sm Ga O O O Ga O Ga Ga O O O O Sm", "tags": "11000011000111110101000110110001100010001001010111000100100101010110100021211122221122221212212211122111121222221212111121122122212211111212211111111111111111111111", "positions_angstrom": [[0.537, 4.362, 11.711], [0.821, 1.107, 9.108], [7.84, 9.416, 5.508], [8.157, 5.403, 7.297], [1.144, 0.239, 5.755], [3.814, 4.537, 5.495], [6.658, 8.786, 10.191], [6.698, 0.833, 9.581], [5.002, 1.686, 6.03], [2.759, 5.348, 6.458], [5.724, 2.92, 5.284], [2.913, 8.938, 11.55], [4.357, 9.892, 9.516], [3.186, 10.214, 10.57], [5.528, 4.26, 11.842], [6.417, 6.805, 12.02], [7.448, 3.324, 8.806], [9.621, 5.068, 11.315], [1.737, 1.59, 7.877], [2.134, 7.542, 13.763], [8.158, 5.497, 5.67], [0.932, 2.723, 5.557], [3.029, 6.828, 5.876], [9.27, 4.873, 9.723], [9.786, 8.169, 11.545], [9.995, 9.21, 8.56], [9.719, 8.731, 10.052], [1.296, 2.947, 11.487], [6.322, 9.556, 6.074], [4.019, 7.942, 6.492], [8.679, 4.283, 8.348], [5.294, 5.842, 9.832], [10.08, 6.629, 11.426], [1.177, 5.092, 6.357], [6.14, 9.698, 7.692], [0.122, 8.522, 5.512], [3.229, 3.727, 16.995], [4.744, 5.787, 8.354], [5.435, 4.437, 5.739], [9.903, 0.354, 8.61], [5.199, 5.767, 11.445], [5.652, 0.36, 5.414], [0.051, 3.935, 6.135], [2.916, 3.297, 11.55], [9.838, 3.474, 7.529], [5.013, 2.685, 9.983], [8.956, 8.503, 7.548], [1.749, 0.04, 9.923], [1.948, 8.884, 12.848], [6.193, 2.266, 8.957], [4.578, 7.365, 7.929], [5.369, 8.294, 5.66], [9.338, 4.465, 5.181], [6.727, 8.392, 11.748], [8.583, 6.984, 5.27], [2.973, 9.179, 6.401], [0.691, 2.388, 10.072], [1.333, 9.26, 6.358], [5.412, 1.902, 7.576], [3.741, 0.908, 11.513], [9.041, 8.372, 5.926], [5.88, 9.276, 12.746], [1.845, 1.586, 6.257], [8.314, 8.409, 12.302], [5.596, 4.886, 7.301], [4.363, 2.51, 11.479], [5.961, 9.918, 9.255], [3.397, 1.702, 5.848], [0.389, 8.989, 12.411], [3.217, 5.222, 8.041], [0.969, 8.95, 7.915], [6.674, 5.241, 5.04], [5.589, 7.144, 22.181], [8.362, 7.138, 16.734], [9.545, 5.406, 22.554], [0.414, 5.497, 18.738], [7.034, 8.848, 17.213], [5.717, 5.411, 18.664], [1.487, 8.902, 22.601], [4.292, 8.894, 22.55], [1.806, 3.647, 20.777], [9.586, 3.658, 20.591], [3.199, 8.912, 19.024], [5.724, 3.805, 16.667], [1.488, 5.396, 22.595], [7.062, 0.148, 20.79], [5.588, 0.145, 22.177], [6.734, 8.898, 22.607], [9.608, 3.649, 18.407], [9.593, 0.149, 20.594], [5.061, 1.812, 15.492], [9.538, 1.909, 22.545], [1.812, 0.147, 20.786], [2.968, 7.271, 17.103], [4.343, 7.139, 20.592], [7.064, 7.152, 20.796], [2.019, 1.964, 17.167], [4.484, 4.592, 14.29], [5.196, 2.164, 12.861], [4.335, 3.644, 20.584], [1.482, 1.901, 22.596], [7.733, 9.106, 15.082], [4.511, 0.102, 18.41], [8.372, 8.798, 18.864], [7.95, 7.246, 14.354], [9.594, 7.163, 20.601], [0.325, 8.963, 18.137], [7.058, 3.653, 20.784], [2.926, 5.396, 21.068], [6.729, 1.898, 22.596], [8.176, 5.402, 21.08], [0.338, 3.65, 22.174], [1.836, 5.372, 17.303], [4.341, 0.14, 20.589], [5.765, -0.11, 16.759], [4.291, 5.39, 22.546], [4.531, 7.152, 18.461], [8.524, 1.935, 19.019], [9.74, 7.12, 18.292], [7.052, 5.372, 17.052], [4.287, 1.897, 22.543], [7.588, 1.67, 14.736], [2.502, 2.198, 15.128], [0.344, 7.152, 22.184], [0.339, 0.151, 22.179], [3.184, 5.376, 18.911], [2.928, 8.897, 21.073], [6.734, 5.395, 22.605], [8.172, 1.902, 21.071], [5.839, 7.203, 16.852], [9.544, 8.91, 22.565], [2.922, 1.898, 21.066], [3.185, 1.947, 18.854], [0.859, 1.87, 12.578], [5.674, 1.868, 18.468], [6.722, 1.931, 16.64], [0.688, 3.626, 17.1], [5.584, 3.646, 22.172], [9.532, 0.132, 18.552], [8.18, 8.902, 21.085], [1.812, 7.15, 20.789], [4.64, 3.68, 18.498], [0.523, 1.381, 18.308], [8.41, 5.409, 18.776], [3.783, 6.284, 12.053], [8.272, 0.272, 16.979], [9.747, 6.912, 14.072], [2.055, 8.862, 17.561], [8.224, 3.574, 16.945], [3.872, 3.197, 15.265], [6.846, 3.746, 13.543], [0.814, 6.734, 14.837], [0.496, 6.838, 16.632], [5.664, 8.897, 18.758], [2.838, -0.007, 17.036], [3.191, 5.714, 13.658], [0.017, 0.374, 15.175], [1.304, 1.119, 14.128], [8.708, 0.249, 15.086], [2.43, 10.138, 13.784], [7.168, 5.55, 14.955], [1.946, 5.301, 14.988], [8.436, 4.682, 12.324], [4.72, 0.263, 13.859]]}, "notes_on_the_results": {"known_limit": "Where our DFT code holds a lanthanide's 4f shell in the core, it uses pslibrary's PAW files with an added f projector. That projector was set by agreement with VASP, so a repeat in VASP isn't wholly independent. "}, "run_times": ["melt and quench of 2 cells with the learned potential PET-MAD, 64 runs (164 atoms): 2,119 to 5,181 s each on 4 vCPUs (AMD EPYC, Intel Xeon).", "r²SCAN relaxation in our DFT code, 128 runs (164 atoms): 123 to 855 s each on 16 vCPUs (AMD EPYC, Intel Xeon).", "HSE06 single point in our DFT code, 4 runs (164 atoms): 440 to 937 s each on 16 vCPUs (AMD EPYC, Intel Xeon)."]}